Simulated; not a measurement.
{"formula": "Mg3In4Al", "space_group": "I4/mmm", "property": "orbital make-up of the electronic states", "method": {"name": "r²SCAN, with Löwdin's projections of the states", "program": "our DFT code", "known_error": "In our tests on 61 crystals, our DFT code and VASP agreed within 0.05 eV on a centre and 1 point on a share nine times in ten, but another choice of orbitals often changes a share by 10 to 60% of itself, and typically moves a centre by 0.1 eV, or by 0.3 for an early metal's d and 0.7 for a metal's p."}, "notes": ["Our DFT code projects the states on free atoms' orbitals, made orthogonal by Löwdin's method, and our own script averages over energy, so counts and shares are approximate.", "A shell's centre is the mean energy of the middle 80% of its filled states, over all its element's atoms, and its marks are the means around their 10% and 90% points. Its count includes its share of the bonds, so a formally empty shell has one too.", "Energies are from the Fermi level, and states are counted down to −17 eV. A shell may have gaps between its marks, so its centre is a mean and needn't be a level. Weight in a distant band can pull a mark far out, and the centre too.", "Densities of states are of both spins, and are converged to about 5%, except beside narrow peaks and in dips. Those at the Fermi level are averaged over about 0.1 eV, so beside a steep edge they take in its tail.", "The rest of the states lies in shells that aren't named, such as most elements' outer s, or in no orbital, as between the atoms. Most metals' empty p shells aren't projected on, so their neighbours' counts and shares take in part of that weight.", "These states are calculated without spin–orbit coupling, which would split In 5p."], "structure": {"cell": {"a": 4.54, "c": 17.292}, "sites": [["Mg", "2a", 0, 0, 0], ["Mg", "4e", 0, 0, 0.2486], ["In", "8g", 0, 0.5, 0.1232], ["Al", "2b", 0, 0, 0.5]], "relaxed_in": "r²SCAN", "starting_structure": "a calculated one from the Alexandria database"}, "values": {"filled_shells": {"In 5s": {"electrons_per_atom": 1.4, "centre_eV": -5.32, "lower_mark_eV": -8.7, "upper_mark_eV": -1.2}, "In 5p": {"electrons_per_atom": 2.5, "centre_eV": -3.3, "lower_mark_eV": -7.2, "upper_mark_eV": -0.7}, "Al 3p": {"electrons_per_atom": 2.1, "centre_eV": -3.76, "lower_mark_eV": -7.9, "upper_mark_eV": -0.8}}, "states_at_the_fermi_level_per_eV_per_atom": 0.39, "mean_states_per_eV_per_atom_in_ranges_from_the_fermi_level": {"−1.5 to 0 eV": 0.37, "−0.3 to 0 eV": 0.38, "0 to 0.3 eV": 0.39, "0 to 1.5 eV": 0.4}, "shares_at_the_fermi_level_percent": {"In 5p": 49, "In 5s": 15, "Al 3p": 8, "the rest": 28}, "states_at_the_fermi_level_per_eV_per_atom_of_its_element": {"In 5s": 0.11, "In 5p": 0.38, "Al 3p": 0.24}}, "ground_state": {"method": "r²SCAN", "program": "our DFT code", "energy_above_hull_meV_per_atom": 59, "magnetic_order": "none"}, "notes_on_the_results": {"notes": ["Within 1.5 eV of the Fermi level the density of states, per eV and atom and averaged over about 0.1 eV, is highest (0.47) at +0.85 eV. Within 1.5 eV of the Fermi level it is lowest (0.34) at −0.60 eV.", "The remaining notes are on the crystal's structure and ground state.", "The crystal's relaxation began in space group C2/m with 8 atoms in the primitive cell, and ended within 0.03 Å of the higher symmetry of space group I4/mmm."]}, "run_times": {"this_property": ["Our DFT code, r²SCAN single point with density of states (8 atoms, 8×8×8 k-mesh, 15×15×15 k-mesh for the density of states): 15 s on 16 vCPUs (AMD EPYC)."]}}